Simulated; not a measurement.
{"formula": "Na2CdIrCl8", "space_group": "P2/m", "property": "electric field gradients and quadrupole couplings", "method": {"name": "r²SCAN+rVV10", "program": "dft", "known_error": "These runs use the DFT code's usual PAW data, as the ground state did."}, "notes": ["The gradients are for atoms at rest. Vzz is the tensor's principal value of largest size. A coupling is the size of eQVzz/h, for the isotope's tabulated quadrupole moment Q (Stone, IAEA, INDC(NDS)-0833, 2021). A site's number counts its element's sites in the structure's order.", "Spin–orbit coupling is left out, which can move the gradients at and beside Ir. In our tests it moved some heavy elements' by next to nothing, and Bi's in Bi₂Se₃ by over half.", "The gradients are those of the magnetic state, whose order, uneven filling of the orbitals or slight distortion can give a site a gradient or an asymmetry that the structure's symmetry forbids. Where it makes a site's atoms differ, the largest is given. An NQR line leaves out the hyperfine field of that order, which would split it.", "The gradient at Ir depends on how its open d shell is filled, which spin–orbit coupling, left out here, can change. In our tests on four salts of Fe with nearly degenerate d orbitals, the splittings were mostly 1.6 to 3 times too large.", "The remaining notes are on the crystal's structure and ground state.", "Without a U, the gap in r²SCAN+rVV10 of a compound with moments on an open d shell can be several times too narrow.", "The magnetic orders were compared without spin–orbit coupling, which is strong on Ir, and can change which is lowest.", "r²SCAN+rVV10 can choose the wrong magnetic order, or give one to a crystal that really has none."], "structure": {"cell": {"a": 5.864, "b": 7.9, "c": 6.194, "beta": 92.51}, "sites": [["Na", "2i", 0, 0.2512, 0], ["Cd", "1g", 0.5, 0, 0.5], ["Ir", "1h", 0.5, 0.5, 0.5], ["Cl", "2m", 0.2445, 0, 0.1757], ["Cl", "2n", 0.2793, 0.5, 0.1819], ["Cl", "4o", 0.2724, 0.2869, 0.6391]], "relaxed_in": "r²SCAN+rVV10", "starting_structure": "a calculated one from the Alexandria database"}, "values": {"sites": {"Na": {"Vzz_1e21_V_per_m2": 0.68, "asymmetry": 0.56, "isotope": "23Na", "quadrupole_coupling_size_MHz": 1.71, "highest_NQR_line_MHz": 0.9}, "Cd": {"Vzz_1e21_V_per_m2": -16.9, "asymmetry": 0.58}, "Ir": {"Vzz_1e21_V_per_m2": -31.6, "asymmetry": 0.29, "Vzz_axis": "along b", "isotope": "191Ir", "quadrupole_coupling_size_MHz": 624, "highest_NQR_line_MHz": 317}, "Cl1": {"Vzz_1e21_V_per_m2": 11.3, "asymmetry": 0.12, "isotope": "35Cl", "quadrupole_coupling_size_MHz": 22.3, "highest_NQR_line_MHz": 11.2}, "Cl2": {"Vzz_1e21_V_per_m2": 21.3, "asymmetry": 0.36, "isotope": "35Cl", "quadrupole_coupling_size_MHz": 42.0, "highest_NQR_line_MHz": 21.5}, "Cl3": {"Vzz_1e21_V_per_m2": 21.0, "asymmetry": 0.33, "isotope": "35Cl", "quadrupole_coupling_size_MHz": 41.6, "highest_NQR_line_MHz": 21.2}}}, "ground_state": {"method": "r²SCAN+rVV10", "program": "dft", "energy_above_hull_meV_per_atom": 56, "magnetic_order": "antiferromagnetic"}, "notes_on_the_results": {"notes": ["By Löwdin's projections in the DFT code, Ir's d orbitals hold 7.38 electrons, and dxy + dx²−y² − (dxz + dyz)/2 − dz² is −0.42, with z along the axis of Vzz. These counts move charge from anions to cations, so they compare only between sites with like neighbours, and to about 0.03 electron. A positive imbalance makes Vzz more positive, but uneven p orbitals, which aren't counted, often outweigh it.", "The gradient at Ir is less sure than the known error says.", "The remaining notes are on the crystal's structure and ground state.", "We don't give the band gap with spin–orbit coupling, which is in doubt."]}, "run_times": {"this_property": ["r²SCAN+rVV10 single point with electric field gradients (24 atoms, 168 k-points, spin-polarised): 45 s on 16 vCPUs (Intel Xeon).", "r²SCAN+rVV10 single point (24 atoms, 168 k-points, spin-polarised): 1.8 min on 16 vCPUs (Intel Xeon).", "Together these used 41 vCPU-minutes."]}}